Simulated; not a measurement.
{"formula": "PdPt3B2", "space_group": "Pm", "property": "relaxed structure and formation energy", "method": {"name": "r²SCAN", "program": "our DFT code", "known_error": "On alloys and other crystals with few anions or none in our tests, it missed measured formation enthalpies by 0.05 eV per atom and volumes by 1.5% on average. Its competing phases and elements may have used one too. Put on one zero, their energies agreed within 0.13 meV per atom in nine of ten, but about one magnetic run in fifty ended in another state."}, "notes": ["A learned potential took the relaxation's first steps, and DFT finished it. No distortion of lower symmetry was looked for, except any that an order of spins or orbitals brings, so the crystal may be unstable against one.", "The values with spin–orbit coupling rest on a further run, with no atom moved. All the others leave it out. In our tests on six compounds, our DFT code and VASP differed by 0.01 eV per atom on average in the coupling's effect on the formation energy.", "The hull is built from a list of measured and predicted phases of these elements, in the same method. Most of those were relaxed by a learned potential and then loosely by DFT, which in a few left the potential's cell as it was.", "In our tests the cohesive energies of 22 transition metals missed by 0.4 eV per atom on average, and a compound carries its elements' errors in proportion.", "The states at the Fermi level are averaged over about 0.1 eV.", "A label such as Pt1 counts that element's sites, in the structure's order.", "The formation energy is relative to fcc Pd (ferromagnetic in r²SCAN, unlike the real metal; the moments lower that metal by about 10 meV per Pd atom), fcc Pt and α-rhombohedral B.", "Our list of phases has no other structure of this formula, so none was compared."], "values": {"formation_energy_eV_per_atom": -0.302, "energy_above_hull_meV_per_atom": 0, "cohesive_energy_eV_per_atom": 5.89, "band_gap_eV": 0.0, "states_at_fermi_level_per_eV_per_atom": 0.21, "unenhanced_sommerfeld_coefficient_mJ_per_K2_per_mol_of_atoms": 0.5, "density_g_per_cm3": 15.16, "volume_Å3_per_atom": 13.02, "magnetic_order": "none", "formation_energy_with_spin_orbit_eV_per_atom": -0.27, "band_gap_with_spin_orbit_eV": 0.0, "states_at_fermi_level_with_spin_orbit_per_eV_per_atom": 0.23, "dimensions_of_bonding": 3, "is_polar": true, "nearest_neighbours_Å": {"Pt–B": 2.11, "Pd–B": 2.2}, "neighbours": {"Pd": "3 B (2 at 2.20 and 1 at 2.21 Å) and 6 Pt at 2.82 to 2.90 Å", "Pt1": "3 B (2 at 2.11 and 1 at 2.16 Å), 2 Pd at 2.82 and 2.83 Å and 4 Pt (2 at 2.87 and 2 at 2.90 Å)", "Pt2": "3 B (1 at 2.12 and 2 at 2.14 Å), 2 Pt at 2.78 and 2.88 Å and 4 Pd (2 at 2.87 and 2 at 2.90 Å)", "Pt3": "3 B (2 at 2.14 and 1 at 2.17 Å) and 6 Pt at 2.78 to 2.90 Å", "B1": "5 Pt (4 at 2.14 and 1 at 2.16 Å) and 1 Pd at 2.21 Å [BPt₅Pd octahedron, angles 81 to 99°]", "B2": "4 Pt (2 at 2.11, 1 at 2.12 and 1 at 2.17 Å) and 2 Pd at 2.20 Å [BPt₄Pd₂ octahedron, angles 82 to 101°]"}, "shortest_distances_of_other_pairs_Å": {"Pd–Pd": 3.25}, "lowest_mixture_of_other_formulas": [{"formula": "Pt2B", "space_group": "Pnnm", "share_of_atoms": 0.5, "formation_energy_eV_per_atom": -0.285, "structure_is_by_analogy": true}, {"formula": "PdPtB", "space_group": "Pmn2_1", "share_of_atoms": 0.5, "formation_energy_eV_per_atom": -0.314, "structure_is_from": "Alexandria"}], "energy_above_that_mixture_meV_per_atom": -2}, "structure": {"cell": {"a": 4.36, "b": 3.249, "c": 5.515, "beta": 91.01}, "sites": [["Pd", "1a", 0, 0, 0], ["Pt", "1a", 0.4915, 0, 0.675], ["Pt", "1b", 0.4995, 0.5, 0.174], ["Pt", "1b", 0.9928, 0.5, 0.5009], ["B", "1a", 0.7412, 0, 0.3405], ["B", "1b", 0.2626, 0.5, 0.8346]], "relaxed_in": "r²SCAN", "before_relaxation": {"source": "a calculated one from the Open Quantum Materials Database", "space_group": "Pm", "cell": {"a": 4.441, "b": 3.25, "c": 5.513, "beta": 90.94}, "sites": [["Pd", "1a", 0, 0, 0], ["Pt", "1a", 0.4956, 0, 0.677], ["Pt", "1b", 0.5001, 0.5, 0.1743], ["Pt", "1b", 0.9968, 0.5, 0.4997], ["B", "1a", 0.7429, 0, 0.3407], ["B", "1b", 0.2619, 0.5, 0.8345]]}}, "notes_on_the_results": {"notes": ["The relaxed crystal is itself among the listed phases, one from OQMD.", "No lower state came from starting with parallel spins."]}, "run_times": {"relaxation_and_ground_state": ["The learned potential PET-MAD, first guess at the structure, which DFT may not use (6 atoms): 9 s on 4 vCPUs (Intel Xeon).", "Our DFT code, r²SCAN single point, 5 runs (6 atoms): from 13 s (120 k-points, spin-polarised) to 33 s (1,134 k-points) on 4 vCPUs (AMD EPYC), summing to 96 s.", "Our DFT code, r²SCAN relaxation, 2 runs (6 atoms): 14 s (480 k-points, 6 steps) and 20 s (1,134 k-points, 5 steps) on 16 vCPUs (AMD EPYC).", "Our DFT code, r²SCAN single point with band energies (6 atoms, 540 k-points, bands at 747 k-points): 15 s on 16 vCPUs (AMD EPYC).", "Our DFT code, r²SCAN single point with density of states (6 atoms, 252 k-points, 2,016-point k-mesh for the density of states): 9 s on 16 vCPUs (AMD EPYC).", "Our DFT code, r²SCAN+SOC single point with density of states (6 atoms, 252 k-points, 2,016-point k-mesh for the density of states): 33 s on 16 vCPUs (AMD EPYC).", "Together these used 31 vCPU-minutes."]}}